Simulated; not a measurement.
{"formula": "SmAg2Ge2", "space_group": "I4/mmm", "property": "plasma frequency and Fermi velocity", "method": {"name": "r²SCAN", "program": "Our DFT code and BoltzTraP2 26.3.1", "known_error": "In our tests on 28 metals, its plasma frequencies missed the measured ones by 13% in the median and were mostly too high, most of all in the magnets Fe and FeSn, at 1.7 and 2.6 times the measured."}, "notes": ["BoltzTraP2 interpolated the bands from 187 irreducible k-points. The sums over the Fermi surface are at 300 K, without spin–orbit coupling. The plasma frequency is Drude's, unscreened. All electrons are taken to have one mean free path λ, which isn't calculated. Correlations that make electrons heavier are left out.", "The remaining notes are on the crystal's structure and ground state.", "Sm is calculated as trivalent, with its 4f electrons held in the core, so their moment and levels are left out. Its PAW file is pslibrary's, regenerated with an added f projector that was set by agreement with VASP."], "values": {"plasma_frequency_eV": 4.35, "rms_fermi_velocity_1e5_m_per_s": 8.59, "resistivity_times_mean_free_path_1e-16_ohm_m2": 22.9, "lowest_plasma_frequency_eV": 3.88, "highest_plasma_frequency_eV": 4.56, "resistivity_times_mean_free_path_along_best_axis_1e-16_ohm_m2": 22.2, "resistivity_times_mean_free_path_along_worst_axis_1e-16_ohm_m2": 24.6}, "structure": {"cell": {"a": 4.243, "c": 11.085}, "sites": [["Sm", "2a", 0, 0, 0], ["Ag", "4d", 0, 0.5, 0.25], ["Ge", "4e", 0, 0, 0.3911]], "relaxed_in": "r²SCAN", "starting_structure": "a calculated one from the Materials Project"}, "ground_state": {"method": "r²SCAN", "program": "our DFT code", "energy_above_hull_meV_per_atom": 0, "magnetic_order_without_4f_moments": "none"}, "notes_on_the_results": {"notes": ["The plasma frequency is 4.56 eV in the ab plane and 3.88 along c, with a root mean square of 4.35. On their own k-mesh, these sums have 0.20 states per eV and atom at the Fermi level.", "The resistivity times λ is 22.2 × 10⁻¹⁶ Ω m² in the ab plane and 24.6 along c, with a harmonic mean of 22.9."]}, "run_times": {"this_property": ["Our DFT code, r²SCAN single point with band energies, 3 runs (5 atoms, 512 k-points): from 12 s (bands at 89 k-points) to 15 s (bands at 187 k-points) on 4 vCPUs (AMD EPYC), summing to 39 s.", "BoltzTraP2, band interpolation and Boltzmann transport, 2 runs (5 atoms, 3 bands): 7 s (89 irreducible k-points) and 7 s (187 irreducible k-points) on 4 vCPUs (AMD EPYC).", "Together these used 3.5 vCPU-minutes."]}}